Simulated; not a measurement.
{"formula": "Y3MgIr2PdZn2", "space_group": "Amm2", "property": "Mössbauer parameters", "of": {"nucleus": "193Ir"}, "method": {"name": "r²SCAN", "program": "dft", "known_error": "These runs use's own PAW data, which differ from the ground state's."}, "notes": ["Spin–orbit coupling is left out, which can move the gradients at and beside Ir. In our tests it moved some heavy elements' by next to nothing, and Bi's in Bi₂Se₃ by over half."], "structure": {"cell": {"a": 3.905, "b": 12.532, "c": 7.202}, "sites": [["Y", "2a", 0, 0, 0], ["Y", "4d", 0, 0.2128, 0.393], ["Mg", "2b", 0.5, 0, 0.3573], ["Ir", "4e", 0.5, 0.1654, 0.1004], ["Pd", "2a", 0, 0, 0.6073], ["Zn", "4e", 0.5, 0.1279, 0.7198]], "relaxed_in": "r²SCAN", "starting_structure": "a calculated one from the Open Quantum Materials Database"}, "values": {"sites": {"Ir": {"isomer_shift_mm_per_s": 2.12, "quadrupole_splitting_mm_per_s": 3.19, "Vzz_1e21_V_per_m2": 20.1, "asymmetry": 0.42, "Vzz_axis": "along a"}}}, "ground_state": {"method": "r²SCAN", "program": "dft", "energy_above_hull_meV_per_atom": 0, "magnetic_order": "none"}, "notes_on_the_results": {"notes": ["The parameters are for atoms at rest. Velocities are for the γ ray of 73 keV. The splitting has the sign of eQVzz, for the ground level's tabulated quadrupole moment Q of +751 mb (Stone, IAEA, INDC(NDS)-0833, 2021).", "By Löwdin's projections in the DFT code, Ir's d orbitals hold 8.36 electrons, and dxy + dx²−y² − (dxz + dyz)/2 − dz² is +0.02, with z along the axis of Vzz. These counts move charge from anions to cations, so they compare only between sites with like neighbours, and to about 0.03 electron. A positive imbalance makes Vzz more positive, but uneven p orbitals, which aren't counted, often outweigh it.", "The isomer shift is against Ir metal, from the density at the nucleus by a straight line that is fitted to the measured shifts of 7 sites. So few sites make the known error itself unsure, and five of them are complex ions, which we calculated in salts of our own choice."]}, "run_times": {"this_property": ["r²SCAN single point with electric field gradients (9 atoms, 2,304 k-points): 4.5 min on 4 vCPUs (Intel Xeon).", "r²SCAN single point with electric field gradients on a coarser k-mesh as a check (9 atoms, 1,080 k-points): 95 s on 4 vCPUs (Intel Xeon).", "r²SCAN single point (9 atoms, 540 k-points): 51 s on 4 vCPUs (AMD EPYC).", "Together these used 28 vCPU-minutes."]}}